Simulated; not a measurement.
{"formula": "BaNi2Ga2", "space_group": "Fddd", "property": "Bader charges", "method": {"name": "r²SCAN, with Bader's analysis of the density", "program": "our DFT code", "known_error": "In our tests on over 100 crystals, our DFT code's and VASP's mean charges of an element differed by 0.01 e in the median, and by about 0.3 e at most, in perchlorates, where our DFT code's match a calculation with all the electrons."}, "notes": ["A Bader charge is not an oxidation state: in a salt it's usually smaller, and in an alloy it also counts how the atoms share the space.", "Our own script averages the atoms' charges, and gives any maximum of the density on a bond between two like atoms of a non-metal or metalloid to those atoms.", "Electrons between the atoms, as in an electride, count as an atom's unless the density has a maximum there."], "values": {"mean_charges_e": {"Ba": 1.27, "Ni": -0.51, "Ga": -0.12}, "mean_basin_volumes_Å3": {"Ba": 26.4, "Ni": 17.4, "Ga": 20.0}}, "structure": {"origin_choice": 2, "cell": {"a": 6.278, "b": 10.82, "c": 11.917}, "sites": [["Ba", "8a", 0.125, 0.125, 0.125], ["Ni", "16g", 0.125, 0.125, 0.5083], ["Ga", "16f", 0.125, 0.448, 0.125]], "relaxed_in": "r²SCAN", "starting_structure": "a calculated one from the Alexandria database"}, "ground_state": {"method": "r²SCAN", "program": "our DFT code", "energy_above_hull_meV_per_atom": 52, "magnetic_order": "none"}, "notes_on_the_results": {"notes": ["The remaining notes are on the crystal's structure and ground state.", "Another structure of this formula, one built by analogy with a form of BaPt₂Ga₂, in space group P2_1/c, lies 27 meV per atom below the crystal."]}, "run_times": {"this_property": ["Our DFT code, r²SCAN single point with Bader charges (10 atoms, 432 k-points): 45 s on 4 vCPUs (Intel Xeon)."]}}